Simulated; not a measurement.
{"formula": "RbScO2", "space_group": "R-3m", "property": "elastic stiffness", "method": {"name": "r²SCAN, from the stresses under strains of about 1% with the atoms relaxed, at 0 K", "program": "dft", "known_error": "In our tests of r²SCAN on semiconductors and insulators without moments, the bulk modulus was typically 6% from the measured one (167 crystals), and the shear modulus 4%, mostly too high (57)."}, "notes": ["The constants are the independent ones, in Voigt's notation, with x along a and y in the plane of a and b.", "The first three moduli are a polycrystal's, as Hill's means of Reuss's and Voigt's bounds, and they give the sound speeds and the Debye temperature. The hydrostatic bulk modulus is a single crystal's, in the limit of zero pressure. The minimum conductivity is Cahill's estimate of what vibrations alone would carry in the same solid fully disordered, at high temperature, and isn't the crystal's.", "An elastically stable crystal can still have unstable vibrations.", "The remaining notes are on the crystal's structure and ground state.", "The gap in r²SCAN is typically 20 to 30% too narrow, by our tests."], "structure": {"cell": {"a": 3.25, "c": 19.21}, "sites": [["Rb", "3a", 0, 0, 0], ["Sc", "3b", 0, 0, 0.5], ["O", "6c", 0, 0, 0.2226]], "relaxed_in": "r²SCAN", "starting_structure": "a calculated one from the Materials Project"}, "values": {"bulk_modulus_GPa": 106, "shear_modulus_GPa": 65.2, "young_modulus_GPa": 163, "poisson_ratio": 0.25, "elastically_stable": true, "elastic_constants_GPa": {"C11": 227, "C12": 66.1, "C13": 39.0, "C33": 218, "C44": 44.5, "C14": 7.9}, "density_g_per_cm3": 4.6, "hydrostatic_bulk_modulus_GPa": 106, "bulk_modulus_bounds_GPa": [106, 107], "shear_modulus_bounds_GPa": [61.4, 69.1], "universal_anisotropy_index": 0.64, "bulk_over_shear_modulus": 1.63, "young_moduli_along_x_y_z_GPa": [202, 202, 207], "linear_compressibilities_along_x_y_z_per_TPa": [2.94, 2.94, 3.54], "longitudinal_sound_speed_km_per_s": 6.48, "transverse_sound_speed_km_per_s": 3.76, "mean_sound_speed_km_per_s": 4.18, "debye_temperature_K": 508, "minimum_lattice_thermal_conductivity_W_per_m_K": 1.3}, "ground_state": {"method": "r²SCAN", "program": "dft", "energy_above_hull_meV_per_atom": 0, "magnetic_order": "none"}, "run_times": {"this_property": ["r²SCAN relaxation in a fixed cell for the elastic constants, 3 runs (4 atoms, 432 k-points, 3 steps): 6 to 15 s each on 4 vCPUs, summing to 32 s.", "r²SCAN relaxation in a fixed cell for the elastic constants (4 atoms, 432 k-points, 3 steps): 6 s on 16 vCPUs (Intel Xeon).", "Together these used 3.7 vCPU-minutes."]}}